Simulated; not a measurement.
{"formula": "Ba2Nd2Cu2Ti2O11", "space_group": "P4/mmm", "property": "magnetic ground state among collinear orders", "method": {"name": "r²SCAN", "program": "our DFT code", "known_error": "On insulators without a U in our tests, it told rightly whether a magnet has a net moment or is an antiferromagnet in 124 of 135, missed measured ordered moments by 0.4 μB on average, and gave an order to 9 of 22 that really have none. Its competing phases and elements may have used one too. Put on one zero, their energies agreed within 0.13 meV per atom in nine of ten, but about one magnetic run in fifty ended in another state."}, "notes": ["The moments are spins alone, and a site's is that within a sphere whose radius is about 0.4 of its atom's shortest bond.", "Nd is calculated as trivalent, with its 4f electrons held in the core, so their moment and levels are left out. Its PAW file is pslibrary's, regenerated with an added f projector that was set by agreement with VASP."], "caution": "Some of these results are doubtful; see the notes after them.", "structure": {"cell": {"a": 3.907, "c": 15.822}, "sites": [["Ba", "2g", 0, 0, 0.2665], ["Nd", "1a", 0, 0, 0], ["Nd", "1b", 0, 0, 0.5], ["Cu", "2h", 0.5, 0.5, 0.3929], ["Ti", "2h", 0.5, 0.5, 0.1265], ["O", "1c", 0.5, 0.5, 0], ["O", "2h", 0.5, 0.5, 0.243], ["O", "4i", 0, 0.5, 0.1134], ["O", "4i", 0, 0.5, 0.4032]], "relaxed_in": "r²SCAN", "starting_structure": "a measured one from the Crystallography Open Database"}, "values": {"magnetic_order_without_4f_moments": "antiferromagnetic", "kind_of_order_is_decided_in_this_method": true, "net_moment_without_4f_moments_μB_per_formula_unit": 0.0, "site_moments_without_4f_moments_μB": {"Cu": [0.51, -0.51]}, "list_of_orders": [{"order": "the ground state's order (spins opposed in all of the Cu–Cu pairs at 3.40 Å, all at 3.90 Å and all at 12.46 Å)", "energy_meV_per_magnetic_atom": -65}, {"order": "spins opposed in none of the Cu–Cu pairs at 3.40 Å, all at 3.90 Å and all at 12.46 Å", "energy_meV_per_magnetic_atom": -59}, {"order": "spins opposed in none of the Cu–Cu pairs at 3.40 Å, all at 3.90 Å and none at 12.46 Å", "energy_meV_per_magnetic_atom": -59}, {"order": "parallel spins (0.2 μB on Cu)", "energy_meV_per_magnetic_atom": 0}]}, "ground_state": {"method": "r²SCAN", "program": "our DFT code", "energy_above_hull_meV_per_atom": 0}, "notes_on_the_results": {"notes": ["By their coarse meshes of k-points, the list's energies can be several meV off.", "Spins are opposed in all of the Cu–Cu pairs at 3.39 Å and in all at 3.91 Å. The spins form (112) layers 1.1 to 1.5 Å apart, two up and two down. The pairs that O bridges at over 140° are Cu–O–Cu at 3.91 Å (171°), all opposed.", "This is the lowest state found from nine collinear starts. The list's distances and energies, per Cu, are from rougher runs with fewer k-points, on the structure relaxed from parallel spins. With the two compared states relaxed and with the full k-points, this state lies 70 meV per Cu below parallel spins. In the list, the state at 0 is a metal.", "Without a U, the gap in r²SCAN of a compound with moments on an open d shell can be several times too narrow."]}}